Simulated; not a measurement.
{"material": "Bi on GaN(000-1)", "family": "contacts to nitride semiconductors", "design": {"semiconductor": "GaN", "face": "(000-1)", "contact": "Bi"}, "name": "Bi on GaN(000-1)", "semiconductor": "GaN", "semiconductor_face": "(000-1)", "contact": "Bi", "contact_structure": "arsenic type", "contact_space_group": "R-3m", "spin": "none, so any magnetic order is left out", "terminating_element": null, "segregated_element": null, "method": "Periodic cells of alternating semiconductor and contact, each with two interfaces and its own orientation of the contact, which takes the strain. The learned potential PET-MAD chose each cell's endings and arrangement. Our DFT code then relaxed all but the semiconductor's middle in r²SCAN (PAW, 480 eV). A barrier joins r²SCAN's Fermi level to the bulk's HSE06 band edges through the electrostatic potential in that middle, with spin–orbit coupling in the valence edge. It is the named face's, and the interface energy is the mean of that face's and the opposite one's. The interface energy is against the bulk semiconductor and the strained contact, whose strain energy is the learned potential's, at the chemical potentials given, which are in the middle of any range that is left free, and against the pure element for any added atoms. That with no reservoir has each cell at the potentials that favour it least, of those that the two crystals allow. A relaxation has settled once its forces are under 0.12 eV/Å and the next step promises under 0.03 eV, or once they are under 0.35 eV/Å and two steps have gained under 0.03 eV.", "check_against_measurements": {"summary": "This method failed its comparison with measurements on such contacts. Against published electron barriers of 13 contacts on GaN and AlN, it was 1.16 eV off (root mean square), though studies of n-type and p-type layers differ by more than that among themselves. Within one study, the difference between two contacts was 1.00 eV off, which is worse than the 0.42 eV of predicting none. AlGaN₂, BN, most compounds and interface energies are unchecked. That comparison came before the search was made to favour stoichiometric faces, and a rerun of most of its cases was still worse than predicting none. The calculated gaps of GaN and AlN are 3.15 and 5.61 eV, against a measured 3.43 (Liu et al., MRS Proceedings) and 6.02 (Physical Review B 82, 075208, 2010). So these values are this method's, and aren't known to be a real contact's.", "properties": {}}, "notes": ["with one cell, the barrier is that of the arrangement found, and another search could give a different one", "on this polar face the barrier is rough, as the potential's slope in the semiconductor's middle is followed in a straight line to the face", "every interface is clean and at 0 K; the search lets the outer 3 to 4 Å of each crystal mix, which for a reactive metal can take up most or all of the contact, as that may be only 11 Å thick", "the search is short and can miss the lowest arrangement, and the barriers have no image lowering or band bending", "the k-mesh is shifted to leave out the zone's centre, so states at a band's very edge aren't sampled; a negative barrier means that the Fermi level lies in the band, and its size is rough", "VASP supplied the band edges' small steps from the k-mesh to the true extrema, and the spin–orbit shift", "in choosing the cells, any more or less N than a stoichiometric face has was priced at whichever end of the semiconductor's range of chemical potentials favours it least", "the search could add or remove outer atoms, so the element that meets the contact needn't be the one that usually ends this face"], "electron_barrier_eV": 1.82, "hole_barrier_eV": 1.33, "hse06_band_gap_eV": 3.15, "interface_energy_J_per_m2": 1.35, "interface_energy_with_no_reservoir_J_per_m2": 1.35, "values_are": "means over the cells", "cells_without_a_result": 0, "barrier_standard_error_eV": 0.27, "barrier_standard_error_is": "from the 0.27 eV by which such a contact's cells usually scatter", "chemical_potentials_against_the_elements_eV": {"Ga": -0.65, "N": -0.65, "Bi": 0.0}, "cells": [{"contact_face": "(0001)", "contact_strains_percent": [-6.9, -6.9], "area_angstrom2": 61.6, "formula": "Bi34Ga63N63", "electron_barrier_eV": 1.82, "hole_barrier_eV": 1.33, "interface_energy_J_per_m2": 1.35, "rough_electron_barrier_at_the_opposite_face_eV": 0.59, "k_mesh": [4, 4, 1], "largest_force_eV_per_angstrom": 0.081, "relaxation_settled": true, "thickest_mixed_layer_angstrom": 0.0, "contact_atoms": 34, "contact_atoms_over_3.6_angstrom_from_the_semiconductors": 24, "structure_from_the_learned_potential": {"lattice_angstrom": [[6.377, 5.523, 0.0], [-7.971, 2.761, 0.0], [-0.788, 0.372, 44.656]], "species": ["Bi", "Bi", "Bi", "Bi", "Bi", "Bi", "Bi", "Bi", "Bi", "Ga", "Ga", "Ga", "Ga", "Ga", "Ga", "N", "Ga", "N", "N", "N", "N", "N", "N", "Ga", "Ga", "Ga", "Ga", "Ga", "Ga", "Ga", "N", "N", "N", "N", "N", "N", "N", "Ga", "Ga", "Ga", "Ga", "Ga", "Ga", "Ga", "N", "N", "N", "N", "N", "N", "N", "Ga", "Ga", "Ga", "Ga", "Ga", "Ga", "Ga", "N", "N", "N", "N", "N", "N", "N", "Ga", "Ga", "Ga", "Ga", "Ga", "Ga", "Ga", "N", "N", "N", "N", "N", "N", "N", "Ga", "Ga", "Ga", "Ga", "Ga", "Ga", "Ga", "N", "N", "N", "N", "N", "N", "N", "Ga", "Ga", "Ga", "Ga", "Ga", "Ga", "Ga", "N", "N", "N", "N", "N", "N", "N", "Ga", "Ga", "Ga", "Ga", "Ga", "Ga", "Ga", "N", "N", "N", "N", "N", "N", "N", "Ga", "Ga", "Ga", "Ga", "Ga", "Ga", "Ga", "N", "N", "N", "N", "N", "N", "N", "Bi", "Bi", "Bi", "Bi", "Bi", "Bi", "Bi", "Bi", "Bi", "Bi", "Bi", "Bi", "Bi", "Bi", "Bi", "Bi", "Bi", "Bi", "Bi", "Bi", "Bi", "Bi", "Bi", "Bi", "Bi"], "cartesian_positions_angstrom": [[-0.976, 8.041, -16.872], [3.007, 6.594, -16.844], [-4.134, 5.25, -16.875], [-0.198, 3.865, -16.855], [-4.738, 2.836, -13.545], [1.691, 2.748, -13.516], [-0.167, 5.879, -13.491], [-1.287, 2.032, -13.448], [-2.917, 7.17, -13.171], [-4.783, 2.781, -10.804], [1.574, 2.742, -10.773], [0.002, 5.526, -10.747], [-1.571, 2.748, -10.759], [-3.162, 5.59, -10.663], [6.328, 5.472, -10.71], [-3.174, 3.712, -10.134], [3.204, 5.509, -10.407], [-6.414, 3.651, -10.115], [0.006, 3.686, -10.078], [1.608, 6.455, -10.08], [3.168, 3.656, -10.023], [-1.561, 6.431, -9.982], [-1.589, 0.926, -9.988], [-3.182, 3.683, -8.134], [0.002, 3.683, -8.116], [-6.387, 3.67, -8.132], [-1.584, 6.436, -8.05], [1.581, 6.454, -8.08], [3.178, 3.653, -8.044], [-1.576, 0.928, -8.032], [3.183, 5.517, -7.475], [-4.781, 2.772, -7.495], [-1.596, 2.775, -7.471], [1.578, 2.741, -7.473], [-3.188, 5.509, -7.463], [0.012, 5.513, -7.456], [-1.584, 8.279, -7.448], [-4.781, 2.767, -5.517], [-3.188, 5.516, -5.498], [-1.596, 2.77, -5.504], [0.006, 5.518, -5.496], [0.008, -0.001, -5.491], [1.587, 2.753, -5.506], [3.186, 5.522, -5.498], [-6.372, 3.679, -4.875], [3.184, 3.678, -4.883], [-3.191, 3.679, -4.876], [-1.594, 6.438, -4.876], [-1.594, 0.922, -4.882], [0.0, 3.678, -4.874], [1.595, 6.448, -4.881], [-6.377, 3.682, -2.917], [3.188, 3.682, -2.917], [-3.188, 3.682, -2.917], [-1.594, 6.443, -2.917], [-1.594, 0.92, -2.917], [0.0, 3.682, -2.917], [1.594, 6.443, -2.917], [-4.783, 2.761, -2.277], [-3.188, 5.522, -2.277], [-1.594, 2.761, -2.277], [0.0, 5.522, -2.277], [0.0, 0.0, -2.277], [1.594, 2.761, -2.277], [3.188, 5.522, -2.277], [-4.783, 2.761, -0.32], [-3.188, 5.522, -0.32], [-1.594, 2.761, -0.32], [0.0, 5.522, -0.32], [0.0, 0.0, -0.32], [1.594, 2.761, -0.32], [3.188, 5.522, -0.32], [-6.377, 3.682, 0.32], [3.188, 3.682, 0.32], [-3.188, 3.682, 0.32], [-1.594, 6.443, 0.32], [-1.594, 0.92, 0.32], [0.0, 3.682, 0.32], [1.594, 6.443, 0.32], [-6.377, 3.682, 2.277], [3.188, 3.682, 2.277], [-3.188, 3.682, 2.277], [-1.594, 6.443, 2.277], [-1.594, 0.92, 2.277], [0.0, 3.682, 2.277], [1.594, 6.443, 2.277], [-4.783, 2.761, 2.917], [-3.188, 5.522, 2.917], [-1.594, 2.761, 2.917], [0.0, 5.522, 2.917], [0.0, 0.0, 2.917], [1.594, 2.761, 2.917], [3.188, 5.522, 2.917], [-4.781, 2.762, 4.871], [-3.187, 5.525, 4.869], [-1.59, 2.765, 4.871], [0.003, 5.524, 4.873], [0.002, 0.002, 4.869], [1.593, 2.764, 4.87], [3.188, 5.526, 4.871], [-6.378, 3.683, 5.506], [3.189, 3.683, 5.505], [-3.187, 3.685, 5.504], [-1.594, 6.445, 5.506], [-1.592, 0.921, 5.504], [0.002, 3.683, 5.51], [1.596, 6.445, 5.509], [-3.19, 3.678, 7.455], [3.186, 3.686, 7.457], [-1.596, 0.922, 7.456], [-6.368, 3.692, 7.458], [-1.58, 6.439, 7.459], [1.588, 6.444, 7.472], [0.001, 3.691, 7.474], [-1.602, 2.757, 8.088], [-4.783, 2.772, 8.089], [-0.005, 5.528, 8.1], [3.197, 5.52, 8.09], [-3.187, 5.526, 8.093], [1.603, 2.762, 8.101], [-7.966, 2.763, 8.098], [-3.196, 5.525, 10.026], [-1.531, 2.806, 10.044], [-4.791, 2.698, 10.049], [-1.585, 8.28, 10.036], [3.136, 5.58, 10.048], [1.536, 2.795, 10.068], [0.071, 5.487, 10.101], [1.595, 6.452, 10.682], [-0.004, 3.686, 10.685], [-3.196, 3.682, 10.649], [-1.585, 0.926, 10.652], [3.191, 3.701, 10.67], [-6.371, 3.687, 10.676], [-1.598, 6.433, 10.674], [-3.203, 3.619, 12.881], [-1.546, 0.99, 12.889], [3.129, 3.836, 12.894], [-1.581, 6.308, 12.904], [-6.356, 3.681, 12.921], [1.408, 4.765, 16.427], [-1.766, 1.999, 16.491], [-5.765, 3.375, 16.487], [-2.586, 6.137, 16.512], [3.77, 5.226, 18.238], [-0.168, 6.585, 18.238], [0.634, 2.486, 18.232], [-3.372, 3.827, 18.253], [-0.959, 4.266, 21.276], [-4.951, 5.647, 21.29], [-4.152, 1.508, 21.284], [-8.138, 2.876, 21.274], [1.425, 4.732, 23.05], [-2.554, 6.105, 23.046], [-1.754, 1.965, 23.04], [-5.756, 3.346, 23.048], [-3.366, 3.733, 26.028], [0.646, 2.423, 26.029], [-0.178, 6.545, 26.042], [3.827, 5.161, 26.008]]}, "structure_relaxed_in_r2scan": {"lattice_angstrom": [[6.377, 5.523, 0.0], [-7.971, 2.761, 0.0], [-0.641, 0.458, 44.761]], "species": ["Bi", "Bi", "Bi", "Bi", "Bi", "Bi", "Bi", "Bi", "Bi", "Ga", "Ga", "Ga", "Ga", "Ga", "Ga", "N", "Ga", "N", "N", "N", "N", "N", "N", "Ga", "Ga", "Ga", "Ga", "Ga", "Ga", "Ga", "N", "N", "N", "N", "N", "N", "N", "Ga", "Ga", "Ga", "Ga", "Ga", "Ga", "Ga", "N", "N", "N", "N", "N", "N", "N", "Ga", "Ga", "Ga", "Ga", "Ga", "Ga", "Ga", "N", "N", "N", "N", "N", "N", "N", "Ga", "Ga", "Ga", "Ga", "Ga", "Ga", "Ga", "N", "N", "N", "N", "N", "N", "N", "Ga", "Ga", "Ga", "Ga", "Ga", "Ga", "Ga", "N", "N", "N", "N", "N", "N", "N", "Ga", "Ga", "Ga", "Ga", "Ga", "Ga", "Ga", "N", "N", "N", "N", "N", "N", "N", "Ga", "Ga", "Ga", "Ga", "Ga", "Ga", "Ga", "N", "N", "N", "N", "N", "N", "N", "Ga", "Ga", "Ga", "Ga", "Ga", "Ga", "Ga", "N", "N", "N", "N", "N", "N", "N", "Bi", "Bi", "Bi", "Bi", "Bi", "Bi", "Bi", "Bi", "Bi", "Bi", "Bi", "Bi", "Bi", "Bi", "Bi", "Bi", "Bi", "Bi", "Bi", "Bi", "Bi", "Bi", "Bi", "Bi", "Bi"], "cartesian_positions_angstrom": [[-0.989, 8.004, -16.797], [3.004, 6.521, -16.798], [-4.067, 5.195, -16.76], [-0.239, 3.834, -16.847], [-4.765, 2.912, -13.564], [1.561, 2.754, -13.552], [-0.004, 5.842, -13.54], [-1.425, 2.023, -13.482], [-2.739, 7.157, -13.161], [-4.778, 2.798, -10.811], [1.567, 2.754, -10.799], [0.005, 5.528, -10.769], [-1.582, 2.757, -10.786], [-3.159, 5.605, -10.693], [6.346, 5.467, -10.743], [-3.175, 3.726, -10.13], [3.198, 5.526, -10.343], [-6.404, 3.667, -10.116], [-0.0, 3.688, -10.084], [1.597, 6.475, -10.072], [3.163, 3.661, -10.033], [-1.549, 6.426, -9.982], [-1.576, 0.932, -10.004], [-3.179, 3.69, -8.145], [0.002, 3.688, -8.13], [-6.385, 3.676, -8.146], [-1.579, 6.436, -8.061], [1.573, 6.466, -8.081], [3.178, 3.648, -8.053], [-1.563, 0.936, -8.045], [3.186, 5.523, -7.484], [-4.778, 2.782, -7.489], [-1.594, 2.781, -7.469], [1.577, 2.744, -7.47], [-3.186, 5.514, -7.458], [0.015, 5.514, -7.448], [-1.578, 8.282, -7.447], [-4.78, 2.77, -5.518], [-3.187, 5.518, -5.5], [-1.595, 2.771, -5.508], [0.007, 5.517, -5.496], [0.009, -0.0, -5.494], [1.586, 2.754, -5.509], [3.188, 5.524, -5.506], [-6.371, 3.681, -4.873], [3.185, 3.681, -4.883], [-3.189, 3.681, -4.875], [-1.592, 6.44, -4.875], [-1.593, 0.923, -4.883], [0.001, 3.679, -4.872], [1.598, 6.45, -4.881], [-6.377, 3.682, -2.917], [3.188, 3.682, -2.917], [-3.188, 3.682, -2.917], [-1.594, 6.443, -2.917], [-1.594, 0.92, -2.917], [0.0, 3.682, -2.917], [1.594, 6.443, -2.917], [-4.783, 2.761, -2.277], [-3.188, 5.522, -2.277], [-1.594, 2.761, -2.277], [0.0, 5.522, -2.277], [0.0, 0.0, -2.277], [1.594, 2.761, -2.277], [3.188, 5.522, -2.277], [-4.783, 2.761, -0.32], [-3.188, 5.522, -0.32], [-1.594, 2.761, -0.32], [0.0, 5.522, -0.32], [0.0, 0.0, -0.32], [1.594, 2.761, -0.32], [3.188, 5.522, -0.32], [-6.377, 3.682, 0.32], [3.188, 3.682, 0.32], [-3.188, 3.682, 0.32], [-1.594, 6.443, 0.32], [-1.594, 0.92, 0.32], [0.0, 3.682, 0.32], [1.594, 6.443, 0.32], [-6.377, 3.682, 2.277], [3.188, 3.682, 2.277], [-3.188, 3.682, 2.277], [-1.594, 6.443, 2.277], [-1.594, 0.92, 2.277], [0.0, 3.682, 2.277], [1.594, 6.443, 2.277], [-4.783, 2.761, 2.917], [-3.188, 5.522, 2.917], [-1.594, 2.761, 2.917], [0.0, 5.522, 2.917], [0.0, 0.0, 2.917], [1.594, 2.761, 2.917], [3.188, 5.522, 2.917], [-4.783, 2.759, 4.874], [-3.188, 5.523, 4.87], [-1.59, 2.762, 4.875], [0.003, 5.521, 4.878], [0.001, -0.001, 4.872], [1.593, 2.761, 4.874], [3.188, 5.523, 4.875], [-6.378, 3.681, 5.504], [3.19, 3.68, 5.502], [-3.188, 3.683, 5.497], [-1.595, 6.443, 5.504], [-1.591, 0.919, 5.5], [0.003, 3.681, 5.511], [1.596, 6.443, 5.508], [-3.19, 3.676, 7.45], [3.187, 3.68, 7.457], [-1.595, 0.918, 7.454], [-6.369, 3.689, 7.46], [-1.58, 6.434, 7.459], [1.589, 6.439, 7.475], [0.003, 3.689, 7.479], [-1.603, 2.756, 8.078], [-4.781, 2.77, 8.083], [-0.004, 5.526, 8.099], [3.2, 5.515, 8.084], [-3.186, 5.519, 8.093], [1.605, 2.759, 8.103], [-7.966, 2.758, 8.095], [-3.196, 5.515, 10.028], [-1.534, 2.801, 10.036], [-4.788, 2.686, 10.044], [-1.586, 8.266, 10.033], [3.138, 5.565, 10.048], [1.539, 2.795, 10.078], [0.07, 5.48, 10.113], [1.602, 6.443, 10.67], [-0.007, 3.677, 10.676], [-3.198, 3.672, 10.67], [-1.581, 0.926, 10.65], [3.201, 3.697, 10.69], [-6.37, 3.678, 10.67], [-1.602, 6.423, 10.687], [-3.215, 3.552, 12.887], [-1.543, 1.044, 12.866], [3.216, 3.858, 12.91], [-1.606, 6.26, 12.91], [-6.361, 3.669, 12.902], [1.26, 4.74, 16.283], [-1.874, 1.998, 16.42], [-5.86, 3.37, 16.423], [-2.73, 6.144, 16.414], [3.6, 5.22, 18.114], [-0.288, 6.559, 18.112], [0.531, 2.49, 18.141], [-3.472, 3.831, 18.17], [-0.962, 4.276, 21.278], [-4.94, 5.65, 21.335], [-4.138, 1.528, 21.344], [-8.142, 2.88, 21.263], [1.413, 4.733, 23.053], [-2.529, 6.117, 23.05], [-1.716, 1.976, 23.049], [-5.781, 3.351, 23.06], [-3.269, 3.745, 26.166], [0.846, 2.48, 26.258], [-0.048, 6.612, 26.207], [3.972, 5.174, 26.184]]}}], "run_times": ["structure search with the learned potential PET-MAD (160 atoms): 481 s on 16 vCPUs (Intel Xeon).", "r²SCAN relaxation in our DFT code (160 atoms): 260 s on 16 vCPUs (AMD EPYC).", "r²SCAN single point in our DFT code (160 atoms): 997 s on 16 vCPUs (AMD EPYC)."]}